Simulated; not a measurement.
{"formula": "AuScS2", "space_group": "C2/c", "property": "effective masses", "method": {"name": "r²SCAN without spin–orbit coupling or phonons, as the bare bands' conductivity masses, averaged over each edge's carriers at 300 K", "program": "The DFT code and BoltzTraP2 26.3.1", "known_error": "In our tests against HSE06 with spin–orbit coupling, r²SCAN's mean masses were 8% off for the electrons of 12 semiconductors and 13% off for the holes of nine, which were mostly too light."}, "notes": ["A carrier's mass is the harmonic mean over directions.", "The distance to the next band is the least at one k-point, among the states within 0.1 eV of the edge.", "Spin–orbit coupling on its heavy atoms can change the masses markedly.", "Coordinates of k are in the reciprocal axes of the conventional cell.", "The remaining notes are on the crystal's structure and ground state.", "The gap in r²SCAN is typically 20 to 30% too narrow, by our tests."], "values": {"electron_mass_mₑ": 0.5, "electron_masses_by_direction_mₑ": {"at 15° from [101]": 0.3, "along b": 0.7, "at 26° from c": 0.79}, "electron_density_of_states_mass_mₑ": 1.0, "effective_density_of_conduction_states_at_300_K_per_cm3": 2.7e+19, "conduction_bottom_at": "zone-boundary point k = (0.5, 0.5, −0.5)", "distance_to_the_next_conduction_band_eV": 0.53, "hole_mass_mₑ": 0.7, "hole_masses_by_direction_mₑ": {"at 7° from c": 0.41, "along b": 0.95, "at 7° from the normal to the bc plane": 1.3}, "hole_density_of_states_mass_mₑ": 1.2, "effective_density_of_valence_states_at_300_K_per_cm3": 3.4e+19, "valence_top_at": "zone-boundary point k = (1, 0, 0)", "distance_to_the_next_valence_band_eV": 0.06}, "structure": {"cell": {"a": 14.411, "b": 3.81, "c": 6.594, "beta": 105.76}, "sites": [["Au", "4a", 0, 0, 0], ["Sc", "4c", 0.25, 0.25, 0], ["S", "8f", 0.1519, 0.2444, 0.6105]], "relaxed_in": "r²SCAN", "starting_structure": "a calculated one from the Alexandria database"}, "ground_state": {"method": "r²SCAN", "program": "dft", "energy_above_hull_meV_per_atom": 43, "magnetic_order": "none"}, "run_times": {"this_property": ["r²SCAN single point with band energies (8 atoms, 60 k-points, bands at 95 k-points): 12 s on 4 vCPUs (AMD EPYC).", "r²SCAN single point with band energies, 4 runs (8 atoms, 60 k-points): from 7 s (bands at 320 k-points) to 13 s (bands at 264 k-points) on 16 vCPUs, summing to 42 s.", "BoltzTraP2, band interpolation and Boltzmann transport (8 atoms, 4 bands, 614 irreducible k-points): 7 s on 4 vCPUs (AMD EPYC).", "Together these used 12 vCPU-minutes."]}}